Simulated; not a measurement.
{"subject": "Diffusion of Mo along the Σ7 (321)[-111] symmetric tilt boundary of Ir (fcc)", "series": ["Solutes and the host's own atoms diffusing along the Σ7 (321)[-111] symmetric tilt boundary of Ir (fcc), in which the moving element changes", "Diffusion of Mo along grain boundaries of Ir (fcc), in which the boundary changes", "Diffusion of Mo along the Σ7 (321)[-111] symmetric tilt boundary of metals, in which the host changes"], "method": "Plane-wave PAW r²SCAN, at a cutoff of 570 eV, with no spin–orbit coupling, zero-point energy, tunnelling or entropy. The periodic cell has 144 sites and one defect, 8.6 Å from its images. Its size is fixed, as are the atoms at its second boundary, 12.6 Å away. The perfect crystal's cell has 108 sites, and meshes that are about as dense. A learned potential proposed the defect's forms and the hops between them, some of several atoms at once, within about 4.5 Å of the boundary. An optimiser of ours then relaxed on r²SCAN's forces the forms that might be lowest, and the forms and saddles of the lowest routes, aiming at 0.03 eV/Å, on 5 k-points and with a Gaussian smearing of 0.25 eV. Those runs had no spin. It passed by those of the host's hops that the potential, corrected by the case's DFT results, put about 0.3 eV or more under their route's top. Hops in which atoms pass from site to site in a ring round the cell were left out. Each relaxed hop was traced from end to end, in steps that move no atom by more than about 1 Å, so a short one may have no points but its ends and its top. No frequencies were calculated. Each energy is a single point on 29 k-points, with a search for lower electronic states, extrapolated from a smearing of 0.15 eV. There the program solves a few k-points and interpolates to the rest, and the search's trials take a coarser mesh. The other methods are such single points on r²SCAN's deciding structures, on 29 k-points, scaled to their own volume of Ir: PBEsol (330 eV, lengths × 0.9959) and RPBE (330 eV, lengths × 1.011). Lengths, charges and moments are r²SCAN's. A route is a chain of hops that carries Mo on without end, at least partly along the named direction, and its migration barrier is its highest point over that defect's lowest form. A guest and its vacancy or extra atom travel together, within about half the cell's width, so routes on which they part are left out. Each activation energy counts from the lowest state in its own cell, so where the boundary binds the mover it can have a higher one than the crystal and still carry more. An activation energy adds the cost of forming that defect from the lowest state of Mo in the same cell, with the host's atoms taken from or given to the perfect crystal.", "known_errors": "In random cases without a gap, a second search, twice as hard and on another potential, changed the easiest direction's value by 0.03 eV on average (2% of the mean value), and by over 0.1 eV in 4 of 32, and the other direction's by 0.02 eV on average (1% of the mean value), and by over 0.1 eV in 3 of 32. In tests, mostly of metals' grain boundaries, a new search in a cell of about twice the area changed the easiest direction's value by 0.15 eV on average (8% of the mean value), and by over 0.1 eV in 7 of 12, and the other direction's by 0.13 eV on average (6% of the mean value), and by over 0.1 eV in 3 of 11. One ordered boundary or interface at 0 K isn't a real one, which is more disordered and has many routes.", "lab_check": "This sort missed its lab check, of activation energies in metals. Differences between guests in one metal were off by 0.41 eV, or 148% of their measured size. Differences between metals' self-diffusion were off by 0.50 eV, or 54% of their measured size. Most guests' measurements are of the triple product, which includes segregation, and were compared with the route's top over the guest in the perfect crystal. The median of three of our higher-energy boundaries stood for a polycrystal. Each was taken in its easiest direction, though a real polycrystal needs the harder ones too.", "clean_boundary": {"method": "r²SCAN", "crystal": "fcc", "sigma": 7, "disorientation_deg": 38.21, "energy_J_m2": 1.521, "excess_volume_A": 0.28, "work_of_separation_J_m2": 4.77, "roomiest_hole_radius_A": 2.17, "roomiest_hole_radius_in_the_bulk_A": 1.92, "repeat_in_coincidence_cells": 1, "found_by": "A search of 1,725 trials on interatomic potentials, ranked by the learned PET-MAD, varied the grains' slide, the boundary's number of atoms and its repeat, at the crystal's composition. r²SCAN relaxed the lowest candidates, and this is the lowest of those that ended soundly, or the simplest that ties with it."}, "in_the_perfect_crystal": [{"defect": "Mo on a site", "searched": {"PET-MAD": {"starts": 5, "forms": 1}, "r²SCAN": {"forms": 1}}, "forms": [{"form": "A", "Mo": {"neighbours_A": {"Ir": [2.7, 2.7, 2.7, 2.7, 2.7, 2.7, 2.7, 2.7, 2.7, 2.7, 2.7, 2.71]}, "next_atom_beyond_those_A": 3.84, "Voronoi_volume_A3": 14.0, "from_the_nearest_Ir_site_A": 0.0, "Bader_charge_e": 1.23}, "over_the_lowest_form_eV": {"r²SCAN": 0.0}}], "lowest_form_over_the_lowest_state_of_Mo_here_eV": {"r²SCAN": 0.0, "PBEsol": 0.0, "RPBE": 0.0}}, {"defect": "Mo in place of Ir, with one Ir vacancy", "searched": {"PET-MAD": {"starts": 20, "forms": 6, "paths": 12}, "r²SCAN": {"forms": 4, "paths": 2}}, "forms": [{"form": "A", "Mo": {"neighbours_A": {"Ir": [2.68, 2.68, 2.68, 2.68, 2.71, 2.71, 2.71, 2.72, 2.72, 2.72, 2.72, 2.76]}, "next_atom_beyond_those_A": 3.82, "Voronoi_volume_A3": 14.0, "from_the_nearest_Ir_site_A": 0.04, "Bader_charge_e": 1.24}, "emptiest_Ir_site_before_it_was_emptied": {"neighbours_A": {"Ir": [2.72, 2.72, 2.72, 2.72, 2.72, 2.72, 2.72, 2.72, 2.72, 2.72, 2.72, 2.72]}, "next_atom_beyond_those_A": 3.84, "Voronoi_volume_A3": 14.2}, "nearest_atom_to_that_site_now_A": 2.68, "Mo_to_that_A": 5.39, "over_the_lowest_form_eV": {"r²SCAN": 0.0}}, {"form": "B", "Mo": {"neighbours_A": {"Ir": [2.7, 2.7, 2.7, 2.7, 2.7, 2.7, 2.7, 2.71, 2.71, 2.71, 2.71, 2.71]}, "next_atom_beyond_those_A": 3.84, "Voronoi_volume_A3": 14.0, "from_the_nearest_Ir_site_A": 0.0, "Bader_charge_e": 1.23}, "emptiest_Ir_site_before_it_was_emptied": {"neighbours_A": {"Ir": [2.72, 2.72, 2.72, 2.72, 2.72, 2.72, 2.72, 2.72, 2.72, 2.72, 2.72, 2.72]}, "next_atom_beyond_those_A": 3.84, "Voronoi_volume_A3": 14.2}, "nearest_atom_to_that_site_now_A": 2.66, "Mo_to_that_A": 7.19, "over_the_lowest_form_eV": {"r²SCAN": 0.05}}, {"form": "C", "Mo": {"neighbours_A": {"Ir": [2.66, 2.66, 2.66, 2.66, 2.69, 2.69, 2.71, 2.73, 2.73, 2.73, 2.73]}, "next_atom_beyond_those_A": 3.77, "Voronoi_volume_A3": 15.0, "from_the_nearest_Ir_site_A": 0.05, "Bader_charge_e": 1.23}, "emptiest_Ir_site_before_it_was_emptied": {"neighbours_A": {"Ir": [2.72, 2.72, 2.72, 2.72, 2.72, 2.72, 2.72, 2.72, 2.72, 2.72, 2.72, 2.72]}, "next_atom_beyond_those_A": 3.84, "Voronoi_volume_A3": 14.2}, "nearest_atom_to_that_site_now_A": 2.67, "Mo_to_that_A": 2.67, "over_the_lowest_form_eV": {"r²SCAN": 0.25}}], "lowest_form_over_the_lowest_state_of_Mo_here_eV": {"r²SCAN": 1.59, "PBEsol": 1.84, "RPBE": 1.51}, "main_hops": [{"hop": 1, "between_forms": ["C", "C"], "atoms_that_move_A": [["Mo", 2.61]], "Mo_at_the_top": {"neighbours_A": {"Ir": [2.46, 2.46, 2.46, 2.46, 2.94, 2.95, 2.95, 2.95]}, "next_atom_beyond_those_A": 3.58, "Voronoi_volume_A3": 17.7, "Bader_charge_e": 1.22, "moment_muB": 0.59}, "top_over_its_two_ends_eV": {"r²SCAN": [2.79, 2.79]}, "top_over_the_lowest_form_eV": {"r²SCAN": 3.04}}], "lowest_route_in_any_direction": {"hops_in_a_repeat": 5, "repeat_A": 2.72, "highest_hop": 1, "migration_barrier_eV": {"r²SCAN": 3.04, "PBEsol": 3.13, "RPBE": 2.86}}}, {"defect": "Mo as an interstitial, or on a site beside an interstitial Ir atom", "not_calculated": "The learned potential put this defect's forms, and any routes that it found, over 1 eV above another's."}], "at_the_boundary": [{"defect": "Mo on a site", "searched": {"PET-MAD": {"starts": 24, "forms": 8}, "r²SCAN": {"forms": 5}}, "forms": [{"form": "A", "Mo": {"height_A": 2.92, "neighbours_A": {"Ir": [2.59, 2.6, 2.69, 2.69, 2.7, 2.7, 2.71, 2.71, 2.72, 2.74, 2.75, 2.76]}, "next_atom_beyond_those_A": 3.81, "Voronoi_volume_A3": 13.9, "from_the_nearest_Ir_site_A": 0.06, "Bader_charge_e": 1.22}, "over_the_lowest_form_eV": {"r²SCAN": 0.0}}, {"form": "B", "Mo": {"height_A": 0.73, "neighbours_A": {"Ir": [2.52, 2.52, 2.63, 2.64, 2.66, 2.66, 2.78, 2.96, 3.07, 3.08, 3.12]}, "next_atom_beyond_those_A": 3.44, "Voronoi_volume_A3": 15.8, "from_the_nearest_Ir_site_A": 0.19, "Bader_charge_e": 1.23}, "over_the_lowest_form_eV": {"r²SCAN": 0.04}}], "lowest_form_over_the_lowest_state_of_Mo_here_eV": {"r²SCAN": 0.0, "PBEsol": 0.0, "RPBE": 0.0}}, {"defect": "Mo in place of Ir, with one Ir vacancy", "searched": {"PET-MAD": {"starts": 289, "forms": 304, "paths": 944}, "r²SCAN": {"forms": 45, "paths": 22, "further_tops_looked_at": 23}}, "forms": [{"form": "A", "Mo": {"height_A": 3.92, "neighbours_A": {"Ir": [2.66, 2.67, 2.67, 2.68, 2.7, 2.7, 2.7, 2.7, 2.72, 2.74, 2.74, 2.77]}, "next_atom_beyond_those_A": 3.8, "Voronoi_volume_A3": 14.0, "from_the_nearest_Ir_site_A": 0.09, "Bader_charge_e": 1.25}, "emptiest_Ir_site_before_it_was_emptied": {"height_A": 0.89, "neighbours_A": {"Ir": [2.52, 2.55, 2.64, 2.64, 2.64, 2.72, 2.79, 2.8, 2.93, 2.95]}, "next_atom_beyond_those_A": 3.29, "Voronoi_volume_A3": 15.6}, "nearest_atom_to_that_site_now_A": 2.37, "Mo_to_that_A": 5.28, "over_the_lowest_form_eV": {"r²SCAN": 0.0}}, {"form": "B", "Mo": {"height_A": 2.85, "neighbours_A": {"Ir": [2.59, 2.66, 2.66, 2.66, 2.67, 2.69, 2.71, 2.72, 2.73, 2.76, 2.79, 2.81]}, "next_atom_beyond_those_A": 3.78, "Voronoi_volume_A3": 14.0, "from_the_nearest_Ir_site_A": 0.13, "Bader_charge_e": 1.24}, "emptiest_Ir_site_before_it_was_emptied": {"height_A": 0.54, "neighbours_A": {"Ir": [2.52, 2.55, 2.58, 2.6, 2.63, 2.64, 2.66, 2.68, 2.73]}, "next_atom_beyond_those_A": 3.5, "Voronoi_volume_A3": 14.7}, "nearest_atom_to_that_site_now_A": 2.24, "Mo_to_that_A": 4.83, "over_the_lowest_form_eV": {"r²SCAN": 0.06}}, {"form": "C", "Mo": {"height_A": 1.85, "neighbours_A": {"Ir": [2.6, 2.64, 2.64, 2.67, 2.72, 2.72, 2.74, 2.76, 2.87, 2.98, 2.98]}, "next_atom_beyond_those_A": 3.38, "Voronoi_volume_A3": 15.7, "from_the_nearest_Ir_site_A": 0.12, "Bader_charge_e": 1.22}, "emptiest_Ir_site_before_it_was_emptied": {"height_A": 0.54, "neighbours_A": {"Ir": [2.52, 2.55, 2.58, 2.6, 2.63, 2.64, 2.66, 2.68, 2.73]}, "next_atom_beyond_those_A": 3.5, "Voronoi_volume_A3": 14.7}, "nearest_atom_to_that_site_now_A": 2.27, "Mo_to_that_A": 2.58, "over_the_lowest_form_eV": {"r²SCAN": 0.08}}, {"form": "D", "Mo": {"height_A": 1.33, "neighbours_A": {"Ir": [2.6, 2.61, 2.66, 2.69, 2.69, 2.75, 2.77, 2.81, 2.81, 2.92, 3.08]}, "next_atom_beyond_those_A": 3.4, "Voronoi_volume_A3": 15.6, "from_the_nearest_Ir_site_A": 0.18, "Bader_charge_e": 1.19}, "emptiest_Ir_site_before_it_was_emptied": {"height_A": 0.54, "neighbours_A": {"Ir": [2.52, 2.55, 2.58, 2.6, 2.63, 2.64, 2.66, 2.68, 2.73]}, "next_atom_beyond_those_A": 3.5, "Voronoi_volume_A3": 14.7}, "nearest_atom_to_that_site_now_A": 2.26, "Mo_to_that_A": 4.85, "over_the_lowest_form_eV": {"r²SCAN": 0.37}}, {"form": "E", "Mo": {"height_A": 1.35, "neighbours_A": {"Ir": [2.59, 2.64, 2.67, 2.69, 2.7, 2.73, 2.75, 2.77, 2.79, 2.85, 3.09]}, "next_atom_beyond_those_A": 3.45, "Voronoi_volume_A3": 15.4, "from_the_nearest_Ir_site_A": 0.12, "Bader_charge_e": 1.19}, "emptiest_Ir_site_before_it_was_emptied": {"height_A": 0.89, "neighbours_A": {"Ir": [2.52, 2.55, 2.64, 2.64, 2.64, 2.72, 2.79, 2.8, 2.93, 2.95]}, "next_atom_beyond_those_A": 3.29, "Voronoi_volume_A3": 15.6}, "nearest_atom_to_that_site_now_A": 2.36, "Mo_to_that_A": 4.54, "over_the_lowest_form_eV": {"r²SCAN": 0.46}}, {"form": "F", "Mo": {"height_A": 1.35, "neighbours_A": {"Ir": [2.6, 2.63, 2.65, 2.65, 2.69, 2.72, 2.74, 2.77, 2.9, 3.04]}, "next_atom_beyond_those_A": 3.42, "Voronoi_volume_A3": 16.3, "from_the_nearest_Ir_site_A": 0.15, "Bader_charge_e": 1.18}, "emptiest_Ir_site_before_it_was_emptied": {"height_A": 0.54, "neighbours_A": {"Ir": [2.52, 2.55, 2.58, 2.6, 2.63, 2.64, 2.66, 2.68, 2.73]}, "next_atom_beyond_those_A": 3.5, "Voronoi_volume_A3": 14.7}, "nearest_atom_to_that_site_now_A": 2.24, "Mo_to_that_A": 2.59, "over_the_lowest_form_eV": {"r²SCAN": 0.5}}, {"form": "G", "Mo": {"height_A": 0.42, "neighbours_A": {"Ir": [2.45, 2.59, 2.6, 2.64, 2.65, 2.73, 2.79, 2.8]}, "next_atom_beyond_those_A": 3.34, "Voronoi_volume_A3": 16.7, "from_the_nearest_Ir_site_A": 1.33, "Bader_charge_e": 1.21}, "emptiest_Ir_site_before_it_was_emptied": {"height_A": 1.4, "neighbours_A": {"Ir": [2.58, 2.66, 2.66, 2.69, 2.72, 2.72, 2.75, 2.77, 2.77, 2.79, 2.95]}, "next_atom_beyond_those_A": 3.64, "Voronoi_volume_A3": 15.2}, "nearest_atom_to_that_site_now_A": 1.56, "Mo_to_that_A": 1.56, "host_atoms_well_off_their_sites": 1, "over_the_lowest_form_eV": {"r²SCAN": 1.24}}], "lowest_form_over_the_lowest_state_of_Mo_here_eV": {"r²SCAN": 1.31, "PBEsol": 1.49, "RPBE": 1.2}, "main_hops": [{"hop": 1, "between_forms": ["one that isn't listed", "one that isn't listed"], "atoms_that_move_A": [["Ir", 2.95], ["Ir", 2.33]], "Ir_at_the_top": {"height_A": 0.66, "neighbours_A": {"Ir": [2.42, 2.54, 2.63, 2.73, 2.73, 2.76]}, "next_atom_beyond_those_A": 3.09, "Voronoi_volume_A3": 18.1, "Bader_charge_e": 0.02}, "top_over_the_lowest_form_eV": {"r²SCAN": 1.6}}, {"hop": 2, "between_forms": ["one that isn't listed", "one that isn't listed"], "atoms_that_move_A": [["Ir", 2.28]], "Ir_at_the_top": {"height_A": 0.3, "neighbours_A": {"Ir": [2.43, 2.58, 2.59, 2.71, 2.94, 2.96, 3.0]}, "next_atom_beyond_those_A": 3.15, "Voronoi_volume_A3": 18.4, "Bader_charge_e": 0.02}, "top_over_the_lowest_form_eV": {"r²SCAN": 1.61}}, {"hop": 3, "between_forms": ["F", "G"], "atoms_that_move_A": [["Mo", 1.47]], "Mo_at_the_top": {"height_A": 0.79, "neighbours_A": {"Ir": [2.49, 2.56, 2.61, 2.65, 2.67, 2.9, 3.0, 3.11]}, "next_atom_beyond_those_A": 3.17, "Voronoi_volume_A3": 16.9, "Bader_charge_e": 1.19}, "top_over_its_two_ends_eV": {"r²SCAN": [1.11, 0.37]}, "top_over_the_lowest_form_eV": {"r²SCAN": 1.61}}, {"hop": 4, "between_forms": ["D", "E"], "atoms_that_move_A": [["Ir", 2.09]], "Ir_at_the_top": {"height_A": 0.5, "neighbours_A": {"Ir": [2.41, 2.51, 2.52]}, "next_atom_beyond_those_A": 2.8, "Voronoi_volume_A3": 18.4, "Bader_charge_e": 0.03}, "top_over_its_two_ends_eV": {"r²SCAN": [1.27, 1.18]}, "top_over_the_lowest_form_eV": {"r²SCAN": 1.64}}], "lowest_route_along_[-111]": {"hops_in_a_repeat": 25, "repeat_A": {"[-111]": 4.44, "[1-45]": 4.15}, "highest_hop": 4, "migration_barrier_eV": {"r²SCAN": 1.64, "PBEsol": 1.53, "RPBE": 1.5}}, "lowest_route_along_[1-45]": {"hops_in_a_repeat": 25, "repeat_A": {"[-111]": 4.44, "[1-45]": 4.15}, "highest_hop": 4, "migration_barrier_eV": {"r²SCAN": 1.64, "PBEsol": 1.53, "RPBE": 1.5}}}, {"defect": "Mo as an interstitial, or on a site beside an interstitial Ir atom", "not_calculated": "The learned potential put this defect's forms, and any routes that it found, over 1 eV above another's."}], "result": {"in the perfect crystal": {"carried_in_r²SCAN_by": "Mo in place of Ir, with one Ir vacancy", "activation_energy_eV": {"r²SCAN": 4.63, "PBEsol": 4.96, "RPBE": 4.37}}, "along [-111]": {"carried_in_r²SCAN_by": "Mo in place of Ir, with one Ir vacancy", "activation_energy_eV": {"r²SCAN": 2.96, "PBEsol": 3.01, "RPBE": 2.7}}, "along [1-45]": {"carried_in_r²SCAN_by": "Mo in place of Ir, with one Ir vacancy", "activation_energy_eV": {"r²SCAN": 2.96, "PBEsol": 3.01, "RPBE": 2.7}}, "segregation_energy_eV_negative_if_bound": {"r²SCAN": -0.01, "PBEsol": -0.01, "RPBE": -0.01}, "easiest_top_over_the_lowest_state_in_the_perfect_crystal_eV": {"r²SCAN": 2.95, "PBEsol": 3.01, "RPBE": 2.69}, "easiest_direction_less_the_perfect_crystal_eV": {"r²SCAN": -1.67, "PBEsol": -1.95, "RPBE": -1.67}, "agreement": "The methods agree on the sign. In r²SCAN, PBEsol and RPBE the activation energy is lower along the boundary. They span 0.28 eV, or 14% of the largest.", "with_the_segregation_energy_counted": {"about": "That difference plus the segregation energy is the change in the activation energy of the flux of Mo, while it's dilute and in equilibrium with the perfect crystal. A strongly bound one soon fills its sites, and then gains less.", "easiest_direction_less_the_perfect_crystal_eV": {"r²SCAN": -1.68, "PBEsol": -1.96, "RPBE": -1.68}, "agreement": "The methods agree on the sign. In r²SCAN, PBEsol and RPBE that flux has a lower activation energy along the boundary. They span 0.28 eV, or 14% of the largest."}, "log10_rates": {"about": "The common logarithm of (kT/h) exp(−E/kT), per second, with that activation energy as E. The prefactor is assumed, and entropies and correlation are left out, so it may be off by a few powers of ten.", "at_100_C": {"easiest direction": {"r²SCAN": -27.1, "PBEsol": -27.8, "RPBE": -23.6, "spread": 4.2}, "perfect crystal": {"r²SCAN": -49.6, "PBEsol": -54.1, "RPBE": -46.1, "spread": 8.0}}, "at_400_C": {"easiest direction": {"r²SCAN": -9.0, "PBEsol": -9.4, "RPBE": -7.1, "spread": 2.3}, "perfect crystal": {"r²SCAN": -21.5, "PBEsol": -24.0, "RPBE": -19.6, "spread": 4.4}}}}, "structures": {"of": "Mo in place of Ir, with one Ir vacancy, at the boundary, relaxed in r²SCAN", "cell_A": [[8.8796, -4.1531, 0.0], [2.2199, 8.3061, 0.0], [0.0, 0.0, 25.2326]], "boundary_at_z_A": 12.62, "symbols": "Ir Ir Ir Ir Ir Ir Ir Ir Ir Ir Ir Ir Ir Ir Ir Ir Ir Ir Ir Ir Ir Ir Ir Ir Ir Ir Ir Ir Ir Ir Ir Ir Ir Ir Ir Ir Ir Ir Ir Ir Ir Ir Ir Ir Ir Ir Ir Ir Ir Ir Ir Ir Ir Ir Ir Ir Ir Ir Ir Ir Ir Ir Ir Ir Ir Ir Ir Ir Ir Ir Ir Ir Ir Ir Ir Ir Ir Ir Ir Ir Ir Ir Ir Ir Ir Ir Ir Ir Ir Ir Ir Ir Ir Ir Ir Ir Ir Ir Ir Ir Ir Ir Ir Ir Ir Ir Ir Ir Ir Ir Ir Ir Ir Ir Ir Ir Ir Ir Ir Ir Ir Ir Ir Ir Ir Ir Ir Ir Ir Ir Ir Ir Ir Ir Ir Ir Ir Ir Ir Ir Ir Ir Mo", "lowest_form_A": [[1.6, 5.79, 0.54], [1.78, 3.28, 0.89], [-0.57, 4.53, 1.4], [-0.59, 1.93, 1.96], [0.52, 6.08, 23.27], [2.76, 4.53, 23.83], [-1.55, 3.28, 24.35], [0.5, 1.64, 24.7], [8.26, 5.79, 0.54], [8.44, 3.28, 0.89], [6.08, 4.53, 1.4], [6.07, 1.93, 1.96], [7.18, 6.08, 23.27], [9.41, 4.53, 23.83], [5.11, 3.28, 24.35], [7.15, 1.64, 24.7], [6.04, 9.94, 0.54], [6.22, 7.43, 0.89], [3.86, 8.68, 1.4], [3.85, 6.08, 1.96], [4.96, 10.23, 23.27], [7.19, 8.68, 23.83], [2.89, 7.43, 24.35], [4.93, 5.79, 24.7], [1.67, 7.57, 2.48], [1.66, 4.89, 2.98], [1.66, 2.23, 3.48], [-0.55, 3.73, 4.01], [3.89, 5.21, 4.51], [1.67, 6.69, 5.06], [1.67, 4.01, 5.56], [-0.55, 5.5, 6.06], [-0.54, 2.86, 6.6], [3.88, 4.34, 7.08], [1.66, 5.81, 7.58], [1.66, 3.16, 8.12], [-0.54, 1.98, 9.16], [1.7, 7.57, 9.65], [1.67, 4.93, 10.16], [1.72, 2.3, 10.67], [-0.58, 3.83, 11.24], [1.84, 6.65, 12.09], [0.61, 2.49, 13.13], [0.48, 5.02, 13.49], [2.77, 3.66, 14.08], [2.8, 6.3, 14.54], [0.56, 0.69, 15.05], [0.54, 3.38, 15.58], [0.55, 6.04, 16.08], [2.76, 4.56, 16.61], [-1.68, 3.08, 17.1], [0.54, 1.61, 17.64], [0.54, 4.28, 18.16], [2.78, 2.8, 18.65], [2.76, 5.46, 19.19], [-1.67, 3.97, 19.67], [0.55, 2.5, 20.18], [0.55, 5.18, 20.72], [2.77, 3.69, 21.23], [2.76, 6.36, 21.76], [0.54, 0.72, 22.25], [0.56, 3.4, 22.75], [8.33, 7.58, 2.48], [8.32, 4.9, 2.98], [8.32, 2.24, 3.46], [6.11, 3.72, 4.01], [10.54, 5.19, 4.5], [8.34, 6.7, 5.05], [8.33, 4.02, 5.56], [6.11, 5.51, 6.06], [6.12, 2.85, 6.6], [10.55, 4.34, 7.08], [8.33, 5.84, 7.58], [8.34, 3.12, 8.12], [6.09, 4.62, 8.65], [6.14, 1.97, 9.17], [8.36, 7.63, 9.65], [8.32, 4.93, 10.12], [8.4, 2.29, 10.68], [6.1, 3.82, 11.22], [10.4, 4.99, 11.76], [8.37, 6.65, 12.08], [7.27, 2.48, 13.13], [7.09, 5.0, 13.49], [9.45, 3.72, 14.0], [9.46, 6.34, 14.55], [7.19, 0.69, 15.06], [7.21, 3.38, 15.58], [7.21, 6.05, 16.08], [9.43, 4.56, 16.58], [4.99, 3.08, 17.11], [7.2, 1.61, 17.64], [7.2, 4.28, 18.15], [9.44, 2.8, 18.64], [9.42, 5.46, 19.18], [4.99, 3.97, 19.67], [7.22, 2.5, 20.18], [7.21, 5.18, 20.72], [9.43, 3.7, 21.23], [9.42, 6.36, 21.75], [7.2, 0.72, 22.25], [7.22, 3.4, 22.75], [6.11, 11.72, 2.48], [6.1, 9.05, 2.98], [6.1, 6.38, 3.48], [3.89, 7.87, 4.01], [8.33, 9.36, 4.52], [6.12, 10.84, 5.06], [6.1, 8.18, 5.56], [3.88, 9.66, 6.04], [3.91, 7.02, 6.59], [8.35, 8.5, 7.1], [6.13, 9.96, 7.59], [6.11, 7.3, 8.13], [3.89, 8.8, 8.63], [3.9, 6.11, 9.15], [6.09, 11.82, 9.7], [6.1, 9.1, 10.16], [6.11, 6.38, 10.67], [3.91, 7.96, 11.19], [8.13, 9.16, 11.79], [6.17, 10.96, 12.1], [5.01, 6.57, 13.05], [4.87, 9.13, 13.44], [7.19, 7.87, 14.02], [7.24, 10.49, 14.55], [4.97, 4.86, 15.05], [4.98, 7.53, 15.55], [5.0, 10.2, 16.09], [7.2, 8.71, 16.6], [2.76, 7.23, 17.11], [4.98, 5.76, 17.64], [4.98, 8.44, 18.14], [7.21, 6.95, 18.64], [7.2, 9.61, 19.18], [2.77, 8.12, 19.67], [4.99, 6.64, 20.18], [4.99, 9.32, 20.71], [7.21, 7.85, 21.23], [7.2, 10.51, 21.75], [4.98, 4.88, 22.25], [5.0, 7.56, 22.75], [-0.53, 4.64, 8.69]], "top_of_the_easiest_route_A": [[1.6, 5.79, 0.54], [1.78, 3.28, 0.89], [-0.57, 4.53, 1.4], [-0.59, 1.93, 1.96], [0.52, 6.08, 23.27], [2.76, 4.53, 23.83], [-1.55, 3.28, 24.35], [0.5, 1.64, 24.7], [8.26, 5.79, 0.54], [8.44, 3.28, 0.89], [6.08, 4.53, 1.4], [6.07, 1.93, 1.96], [7.18, 6.08, 23.27], [9.41, 4.53, 23.83], [5.11, 3.28, 24.35], [7.15, 1.64, 24.7], [6.04, 9.94, 0.54], [6.22, 7.43, 0.89], [3.86, 8.68, 1.4], [3.85, 6.08, 1.96], [4.96, 10.23, 23.27], [7.19, 8.68, 23.83], [2.89, 7.43, 24.35], [4.93, 5.79, 24.7], [1.68, 7.58, 2.48], [1.67, 4.9, 2.99], [1.67, 2.24, 3.47], [-0.53, 3.73, 4.01], [3.91, 5.21, 4.51], [1.7, 6.7, 5.06], [1.69, 4.02, 5.56], [-0.53, 5.52, 6.02], [-0.51, 2.87, 6.61], [3.92, 4.35, 7.07], [1.7, 5.82, 7.6], [1.72, 3.16, 8.14], [-0.49, 4.63, 8.7], [-0.47, 2.02, 9.26], [1.76, 7.6, 9.65], [1.77, 4.89, 10.19], [1.83, 2.33, 10.76], [3.88, 3.68, 12.12], [1.95, 6.59, 12.1], [0.56, 2.53, 13.11], [0.46, 5.05, 13.54], [2.65, 3.64, 14.19], [2.74, 6.31, 14.59], [0.53, 0.68, 15.03], [0.45, 3.37, 15.59], [0.5, 6.04, 16.11], [2.72, 4.55, 16.64], [-1.73, 3.07, 17.11], [0.51, 1.59, 17.64], [0.51, 4.27, 18.16], [2.75, 2.78, 18.65], [2.74, 5.45, 19.19], [-1.7, 3.96, 19.67], [0.53, 2.48, 20.18], [0.53, 5.17, 20.72], [2.76, 3.69, 21.22], [2.75, 6.35, 21.76], [0.53, 0.72, 22.25], [0.55, 3.4, 22.75], [8.34, 7.58, 2.48], [8.33, 4.9, 2.98], [8.33, 2.24, 3.48], [6.13, 3.73, 4.01], [10.56, 5.22, 4.52], [8.36, 6.7, 5.06], [8.36, 4.03, 5.56], [6.14, 5.53, 6.05], [6.16, 2.86, 6.6], [10.58, 4.34, 7.07], [8.38, 5.85, 7.6], [8.38, 3.15, 8.13], [6.16, 4.65, 8.63], [6.18, 1.99, 9.2], [8.4, 7.67, 9.7], [8.37, 4.99, 10.12], [8.47, 2.3, 10.69], [6.2, 3.82, 11.18], [10.37, 4.93, 11.8], [8.38, 6.67, 12.1], [7.27, 2.46, 13.08], [7.08, 4.99, 13.51], [9.44, 3.67, 13.98], [9.41, 6.32, 14.55], [7.14, 0.69, 15.05], [7.17, 3.36, 15.56], [7.16, 6.03, 16.07], [9.39, 4.55, 16.57], [4.96, 3.06, 17.09], [7.16, 1.59, 17.63], [7.17, 4.27, 18.14], [9.4, 2.79, 18.65], [9.4, 5.45, 19.17], [4.97, 3.96, 19.66], [7.19, 2.49, 20.18], [7.19, 5.17, 20.71], [9.41, 3.69, 21.23], [9.41, 6.35, 21.75], [7.19, 0.72, 22.25], [7.21, 3.4, 22.75], [6.12, 11.73, 2.48], [6.11, 9.05, 2.98], [6.11, 6.39, 3.48], [3.9, 7.88, 4.01], [8.34, 9.36, 4.52], [6.14, 10.85, 5.04], [6.14, 8.19, 5.55], [3.91, 9.67, 6.04], [3.92, 7.02, 6.58], [8.38, 8.51, 7.1], [6.15, 9.98, 7.57], [6.13, 7.33, 8.11], [3.92, 8.82, 8.63], [3.95, 6.14, 9.12], [6.18, 11.78, 9.6], [6.13, 9.1, 10.1], [6.16, 6.42, 10.65], [3.95, 8.0, 11.16], [7.89, 9.17, 11.93], [4.91, 6.5, 13.01], [4.9, 9.23, 13.35], [7.11, 7.8, 14.02], [7.15, 10.48, 14.37], [4.93, 4.82, 15.02], [4.93, 7.52, 15.52], [4.96, 10.18, 16.09], [7.15, 8.7, 16.58], [2.73, 7.23, 17.11], [4.95, 5.75, 17.62], [4.95, 8.42, 18.13], [7.18, 6.94, 18.64], [7.17, 9.6, 19.18], [2.75, 8.11, 19.68], [4.97, 6.64, 20.18], [4.97, 9.31, 20.71], [7.2, 7.84, 21.23], [7.19, 10.5, 21.75], [4.97, 4.87, 22.25], [4.99, 7.55, 22.75], [-0.61, 3.92, 11.28]]}, "run_times": ["search for forms and paths on the learned potential PET-MAD, 20 runs (107 to 144 atoms): 2 to 2,182 s each on 8 vCPUs (AMD EPYC, Intel Xeon).", "search for forms and paths on the learned potential PET-MAD, 2 runs (143 to 145 atoms): 5,220 to 5,467 s each on 16 vCPUs (AMD EPYC, Intel Xeon).", "force constants on the learned potential PET-MAD, from which DFT's optimiser starts, 26 runs (143 to 144 atoms): 37 to 190 s each on 8 vCPUs (AMD EPYC, Intel Xeon).", "r²SCAN relaxations of forms, paths and saddles in the DFT code, 27 runs (143 to 144 atoms): 19 to 180 s each on one H100.", "r²SCAN single point, with a search for lower electronic states, in the DFT code, 18 runs (107 to 144 atoms): 45 to 75 s each on one H100.", "PBEsol stresses of the perfect crystal, for its lattice, in the DFT code (1 atoms): 5 s on 16 vCPUs (AMD EPYC).", "PBEsol single point, with a search for lower electronic states, in the DFT code, 5 runs (143 to 144 atoms): 22 to 27 s each on one H100.", "RPBE stresses of the perfect crystal, for its lattice, in the DFT code (1 atoms): 5 s on 16 vCPUs (AMD EPYC).", "RPBE single point, with a search for lower electronic states, in the DFT code, 5 runs (143 to 144 atoms): 23 to 35 s each on one H100.", "r²SCAN single point, with a search for lower electronic states, in the DFT code, 2 runs (108 to 144 atoms): 49 to 57 s each on one H200.", "PBEsol single point, with a search for lower electronic states, in the DFT code (144 atoms): 24 s on one H200.", "RPBE single point, with a search for lower electronic states, in the DFT code (144 atoms): 25 s on one H200.", "r²SCAN relaxations of forms, paths and saddles in the DFT code, 7 runs (107 to 108 atoms): 246 to 1,227 s each on 8 vCPUs (AMD EPYC, AMD EPYC 9755, Intel Xeon, Intel Xeon Platinum 8488C).", "PBEsol single point, with a search for lower electronic states, in the DFT code, 5 runs (107 to 108 atoms): 201 to 459 s each on 8 vCPUs (AMD EPYC, AMD EPYC 9755).", "RPBE single point, with a search for lower electronic states, in the DFT code, 5 runs (107 to 108 atoms): 217 to 468 s each on 8 vCPUs (AMD EPYC, AMD EPYC 9755, Intel Xeon)."]}